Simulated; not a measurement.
{"formula": "Cu4TiS4", "space_group": "I-42m", "property": "vacancy", "of": {"defect": "Ti vacancy", "charge": 0}, "method": {"name": "r²SCAN supercell, relaxed in a fixed cell", "program": "dft", "known_error": "In 25 pure metals the vacancy's energy was 0.3 eV from the measured one on average and up to 1.1 eV off, and five vacancies other than O's in compounds with a gap were 0.2 to 1.1 eV too low; no alloy or metallic compound was checked, and of magnetic compounds only two oxides, whose O vacancies were 0.3 and 0.9 eV too high."}, "notes": ["It is in a supercell of 72 atoms that repeats every 10.8 Å.", "In the compound the chemical potential of Ti is at most its element's, and wherever it is lower, the vacancy costs less by as much.", "Only the neutral defect was calculated, though in a crystal with a gap a charged one may cost less.", "The remaining notes are on the crystal's structure and ground state.", "r²SCAN puts Cu's and Ag's filled d levels too high, so such a compound's gap is typically 0.6 to 1.1 eV too narrow, and can close."], "values": {"formation_energy_with_its_atom_put_in_its_element_eV": 4.97, "the_same_with_no_atom_moved_eV": 5.51, "element_as": "ω-Ti (space group P6/mmm, lower in r²SCAN than its usual form)", "change_of_net_moment_muB": 2.0}, "structure": {"cell": {"a": 5.414, "c": 10.552}, "sites": [["Cu", "4c", 0, 0.5, 0], ["Cu", "4e", 0, 0, 0.2585], ["Ti", "2a", 0, 0, 0], ["S", "8i", 0.2442, 0.2442, 0.1253]], "relaxed_in": "r²SCAN", "starting_structure": "a calculated one from the Materials Project"}, "ground_state": {"method": "r²SCAN", "program": "dft", "energy_above_hull_meV_per_atom": 0, "magnetic_order": "none"}, "notes_on_the_results": {"notes": ["Relaxing moves the nearest atoms: 4 S by 0.01 Å inwards; 6 Cu by 0.13 to 0.23 Å inwards.", "The crystal's gap in r²SCAN is 1.60 eV, and the vacancy leaves 4.0 empty states in it, about 0.4 eV above the valence band. Its filled levels lie up to about 0.2 eV above the valence band.", "A learned potential (PET-OMat) gave DFT its first guess, and found no other low minimum by pushing the atoms around this vacancy. Five further starting structures for DFT had a new bond or two between the vacancy's anions, or one anion moved into the empty site. Those gave no clearly lower form."]}, "run_times": {"this_property": ["The learned potential PET-OMat, relaxations of a supercell with a vacancy (71 atoms, 1 defect position): 55 s on 16 vCPUs (AMD EPYC).", "r²SCAN relaxation in a fixed cell, 13 runs (9 k-points): from 29 s (72 atoms, 4 steps) to 1.9 min (71 atoms, 13 steps) on 16 vCPUs (AMD EPYC), summing to 13 min.", "r²SCAN single point, 26 runs (71 atoms, spin-polarised): from 32 s to 2.0 min (both of those: 9 k-points) on 16 vCPUs (AMD EPYC), summing to 32 min.", "r²SCAN single point, 2 runs (9 atoms): 6 s (72 k-points) and 7 s (128 k-points) on 4 vCPUs (AMD EPYC).", "Together these used 12 vCPU-hours.", "Its runs, timed or not, include those on the perfect crystal, but not any shared ones behind its element's energy."]}}